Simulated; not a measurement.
{"formula": "GaN", "space_group": "P6_3mc", "property": "relaxed structure and ground state", "method": {"name": "RPBE", "program": "dft", "in_general": "The crystal is relaxed with density functional theory in a plane-wave PAW code, using RPBE, a GGA functional, with spin. DFT starts from a learned potential's guess (PET-MAD or PET-OMat) where that lies near the starting structure, and from the starting structure too where the guess goes far. A few collinear magnetic orders are tried wherever a moment survives, and the relaxation keeps the starting symmetry unless such an order lowers it. All this is at 0 K, for perfectly ordered crystals, without zero-point energy, spin–orbit coupling, a Hubbard U or long-range dispersion forces."}, "structure": {"cell": {"a": 3.244, "c": 5.282}, "sites": [["Ga", "2b", "1/3", "2/3", 0], ["N", "2b", "1/3", "2/3", 0.3769]], "relaxed_in": "RPBE", "starting_structure": "a calculated one from the Materials Project", "before_relaxation": {"space_group": "P6_3mc", "cell": {"a": 3.189, "c": 5.192}, "sites": [["Ga", "2b", "1/3", "2/3", 0], ["N", "2b", "1/3", "2/3", 0.3768]]}}, "values": {"volume_Å3_per_atom": 12.04, "density_g_per_cm3": 5.78, "formation_energy_eV_per_atom": -0.301, "band_gap_eV": 1.61, "least_direct_gap_eV": 1.61, "magnetic_order": "none"}, "notes_on_the_results": {"notes": ["Relaxed GaN: space group P6_3mc, 4 atoms in the primitive cell, 12.04 Å³ per atom, 5.78 g/cm³", "Neighbours: Ga has 4 N (3 at 1.98 and 1 at 1.99 Å) [GaN₄ tetrahedron]. N has 4 Ga (3 at 1.98 and 1 at 1.99 Å). The shortest Ga–Ga distance is 3.24 Å.", "Formation energy: −0.301 eV per atom, from α-Ga (space group Cmce) and N₂ molecules.", "Magnetism: no moments survive from a start with parallel spins.", "Band gap (RPBE): 1.61 eV, direct, at Γ."]}, "run_times": {"this_calculation": ["RPBE single point, 2 runs (4 atoms): 3 s (245 k-points, spin-polarised) and 3 s (1,008 k-points) on 4 vCPUs (Intel Xeon).", "RPBE relaxation (4 atoms, 245 k-points, 7 steps): 5 s on 4 vCPUs (Intel Xeon).", "RPBE single point with band energies, 2 runs (4 atoms, 245 k-points): 2 s (bands at 125 k-points) and 2 s (bands at 3 k-points) on 4 vCPUs (Intel Xeon).", "Together these used 60 vCPU-seconds."]}}